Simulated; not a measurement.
{"formula": "ZnTiO3", "space_group": "Cmc2_1", "property": "large polarons", "method": {"name": "r²SCAN, by Fröhlich's model and Feynman's solution of it, from the band masses, the Born charges and the vibrations at Γ", "program": "dft", "known_error": "In our tests on six simple semiconductors and halides, the electrons' coupling lay within 20% of the value that follows from measurements in five (listed by Devreese, arXiv:cond-mat/0004497) and was half of it in CuCl (whose measured phonon we took from memory), and holes, edges of d or f bands and compounds of Pb, Bi or Po weren't tested."}, "notes": ["Masses are in electron masses, at the polar phonons' energy from each band edge, and α is the Fröhlich coupling. The model leaves out short-range forces, which can trap a carrier whatever its α.", "Here k is in the reciprocal vectors of the cell that is given.", "The remaining notes are on the crystal's structure and ground state.", "The gap in r²SCAN is typically 20 to 30% too narrow, by our tests."], "values": {"electron_frohlich_coupling": null, "electron_polaron_binding_meV": null, "electron_polaron_mass_m_e": null, "hole_frohlich_coupling": 3.88, "hole_polaron_binding_meV": 271, "hole_polaron_mass_m_e": 5.7, "mean_longitudinal_polar_phonon_meV": 66}, "structure": {"cell": {"a": 3.02, "b": 13.706, "c": 5.093}, "sites": [["Zn", "4a", 0, 0.0455, 0], ["Ti", "4a", 0, 0.3268, 0.0194], ["O", "4a", 0, 0.0964, 0.3496], ["O", "4a", 0, 0.2448, 0.6625], ["O", "4a", 0, 0.4193, 0.2816]], "relaxed_in": "r²SCAN", "starting_structure": "a calculated one from the Alexandria database"}, "ground_state": {"method": "r²SCAN", "program": "dft", "energy_above_hull_meV_per_atom": 69, "magnetic_order": "none"}, "notes_on_the_results": {"notes": ["ε∞ is 5.49 and ε₀ is 122, and 1/ε∞ − 1/ε₀, as a mean over directions, is 0.172. The longitudinal polar modes that screen most lie between 28 and 98 meV. One mean stands for them only roughly.", "Electrons, at Γ: the conductivity mass is 3.3, and α uses ⟨√m⟩² = 4.2. Summed over the polar modes, α is 5.45, and with a mean phonon of 64 meV the length √(ħ/2mω) is 3.8 Å. The polaron is bound by 376 meV, and its mass is 39. With the band's anisotropy, the coupling adds to the polaron's mass, to first order, as α = 8.39 would in a round band. By direction and band, the masses run from about 1.3 to 35 or more, so one mass stands for them only roughly. The polaron's mass is unsure, since at so strong a coupling it rises steeply with any error in α, and the carrier may trap itself. Many carriers would lie further from the edge than the band was followed, so the conductivity mass and the polaron's mass are rough. None of these numbers for the electrons counts as a value, since in r²SCAN another valley at a point near k = (0, 0.45, 0.27), or a flat stretch of the band, lies within 0.05 eV of their edge, and the model leaves that out.", "Holes, at the zone-boundary point k = (0, 1, 0): the conductivity mass is 1.9, and α uses ⟨√m⟩² = 2.2. Summed over the polar modes, α is 3.88, and with a mean phonon of 66 meV the length √(ħ/2mω) is 5.1 Å. The polaron is bound by 271 meV, and its mass is 5.7. With the band's anisotropy, the coupling adds to the polaron's mass, to first order, as α = 4.72 would in a round band. By direction and band, the masses run from about 0.82 to 5.9 or more, so one mass stands for them only roughly. So heavy a carrier, with so short a length, may really be a small polaron, which this model doesn't describe. Another valley at a point near k = (0, 0, 0.12), 0.08 eV further from the gap, is left out.", "Each band within 0.12 eV of an edge is calculated out to 0.4 Å⁻¹ from it, and interpolated smoothly between the calculated directions. The conductivity mass is from the carriers' mean squared speed in those bands, by Boltzmann's weights. Their kT is set to two fifths of the phonons' energy, so that a parabolic band's current would be carried at that energy.", "For the coupling and the range of masses, a band is taken as a parabola in each direction, which understates α and the polaron's mass where it flattens further out. Where it doesn't reach the phonons' energy, the parabola is fitted where it comes nearest to that, and is rough. In the coupling, a split-off band counts by its Boltzmann factor at 300 K, or is left out if it's over 0.04 eV away and flat in some direction. A polaron's mass is the conductivity mass times the factor that Feynman's whole solution gives for the ellipsoid that best fits its band.", "The remaining notes are on the crystal's structure and ground state.", "Another structure of this formula, one from the Materials Project in space group R-3, lies 61 meV per atom below the crystal."]}, "run_times": {"this_property": ["r²SCAN DFPT Γ-point phonons, permittivity and Born charges with their ground state (10 atoms, 162 k-points, further k-points of its own for the field's response): 32 s on 16 vCPUs (Intel Xeon).", "r²SCAN DFPT Γ-point phonons with their ground state (10 atoms, 756 k-points): 2.0 min on 16 vCPUs (Intel Xeon).", "r²SCAN single point with band energies, 8 runs (10 atoms, 135 k-points): from 9 s (bands at 1 k-point) to 25 s (bands at 56 k-points) on 4 vCPUs (Intel Xeon), summing to 1.8 min.", "r²SCAN single point with band energies, 2 runs (10 atoms, 135 k-points): 9 s (bands at 10 k-points) and 21 s (bands at 169 k-points) on 4 vCPUs (Intel Xeon).", "Together these used 51 vCPU-minutes."]}}